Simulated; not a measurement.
{"formula": "NaSr3Be3(BO3)3F4", "space_group": "R3m", "property": "surface energy and band edges", "of": {"face": "(2 1 -3 1)", "terminations": ["O (out of NaSrO2), with Sr (out of SrBe) at 0.58 Å, half a plane of F at 0.93 Å, B at 1.30 Å, OF at 1.44 Å, O at 1.54 Å and BeOF at 2.33 Å beneath it as cut", "O, with O at 0.92 Å, B at 1.04 Å, half a plane of F at 1.26 Å, Be (out of SrBe) at 1.48 Å, O at 1.91 Å, NaSrO (out of NaSrO2) at 2.15 Å and BeO at 2.37 Å beneath it as cut"]}, "method": {"name": "r²SCAN on a slab", "program": "dft"}, "notes": ["The cut isn't flat, but goes round some atoms.", "The cut breaks 11.9 Sr–O (2.64 to 3.00 Å), 4.8 Sr–F (2.53 Å), 3.6 Be–O (1.58 to 1.59 Å), 1.2 Be–F (1.67 Å) and 1.2 Na–F (2.22 Å) bonds per nm², for the two new faces together.", "The slab's two sides differ, so its energy and stress are their means, and any pair of numbers is in the order of the terminations.", "The slab is bare and stoichiometric. A learned potential (PET-OMat) chose its cut.", "The remaining notes are on the crystal's structure and ground state.", "The gap in r²SCAN is typically 20 to 30% too narrow, by our tests."], "caution": "Some of these results are doubtful; see the notes after them.", "structure": {"cell": {"a": 10.506, "c": 8.373}, "sites": [["Na", "3a", 0, 0, 0.0003], ["Sr", "9b", 0.1308, 0.8692, 0.6671], ["Be", "9b", 0.242, 0.758, 0.9687], ["B", "9b", 0.1556, 0.8444, 0.1921], ["O", "9b", 0.2297, 0.7703, 0.1554], ["O", "18c", 0.0059, 0.2413, 0.2095], ["F", "3a", 0, 0, 0.2788], ["F", "9b", 0.2397, 0.7603, 0.4977]], "relaxed_in": "r²SCAN", "starting_structure": "a measured one from the Crystallography Open Database", "slab": {"atoms": 138, "thickness_A": 19.1, "surface_cell": {"a": 6.68, "b": 12.7, "gamma": 81.3}}}, "values": {"mean_surface_energy_J_per_m2": null, "ionisation_energy_eV": null, "electron_affinity_eV": null}, "ground_state": {"method": "r²SCAN", "program": "dft", "energy_above_hull_meV_per_atom": 44, "magnetic_order": "none"}, "notes_on_the_results": {"notes": ["As cut, the slab has an electric field inside, from a polar cut or from charge that passes between its sides, and it wasn't relaxed. Another termination of this face needn't have one. Such a field tilts a slab's levels, and makes its energy depend on its thickness. So its figures are unreliable, and none is given as a value."], "on_the_method": {"known_error": "None applies, since it gives no value."}}, "run_times": {"this_property": ["The learned potential PET-OMat, first guess at the structure, which DFT may not use (23 atoms): 10 s on 4 vCPUs (AMD EPYC).", "The learned potential PET-OMat, screening and relaxations of candidate slabs, 5 runs (at most 128 atoms): from 2.2 min (1 face) to 13 min (12 faces) on 16 vCPUs, summing to 27 min.", "r²SCAN single point, 18 runs: from 17 s (46 atoms, 9 k-points, cell with vacuum) to 16 min (184 atoms, 36 k-points, cell with vacuum) on 16 vCPUs, summing to 62 min.", "r²SCAN single point, 5 runs (23 atoms): from 15 s (36 k-points) to 27 s (60 k-points) on 4 vCPUs (AMD EPYC), summing to 1.7 min.", "r²SCAN relaxation in a fixed cell (46 atoms, 6 k-points, cell with vacuum, 7 steps): 25 s on 16 vCPUs (AMD EPYC).", "r²SCAN single point with band energies (23 atoms, 3×3×3 k-mesh, bands at 1 k-point): 10 s on 4 vCPUs (AMD EPYC).", "HSE06 single point with band energies (23 atoms, 3×3×3 k-mesh, bands at 1 k-point): 16 s on 16 vCPUs (AMD EPYC).", "Together these used 24 vCPU-hours.", "These runs were for 8 cuts of its faces together."]}}